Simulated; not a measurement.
{"subject": "Diffusion of one W adatom on Cu(100) with a quarter monolayer of N", "series": ["Adatoms on Cu(100) with a quarter monolayer of N, in which the adatom changes", "W adatoms on Cu(100), with a quarter monolayer of an adsorbate, in which the adsorbate changes"], "substrate": "The cell has Cu₈₀N₄ and one adatom, in 10.07 × 10.07 Å at 90°, and is 23.9 Å high. It was cut from the fcc crystal (a = 3.561 Å in r²SCAN+rVV10), with close-packed rows along x, and its lowest 32 atoms are held. The added element's arrangement is a chosen model, p(2×2) and begun in the fourfold hollows, and wasn't compared with others, such as mixed, clustered or misfitted ones. The clean slab was relaxed in each semilocal method, also from one random shake, which found nothing lower by over 0.02 eV. No other reconstruction was tried, whatever the real face does.", "method": {"r²SCAN+rVV10": "Plane-wave PAW in the DFT code, with a cutoff of 510 eV (the middle of a smooth one), 3 × 3 k-points centred on Γ, Gaussian smearing of 0.15 eV extrapolated to zero, and a dipole correction. Spin is collinear, with a free moment. Each site and saddle is converged to 0.03 eV/Å on DFT's own forces, and each saddle's DFT curvature along its path is negative or nearly zero, unless a doubt says otherwise. Forces had an SCF tolerance of 1e-6 eV an atom, which is looser than the default. Each energy had the default, and the program's search for lower electronic states.", "PBEsol": "Converged in the same way at its own lattice constant (+0.1%), with a cutoff of 510 eV. Its points began at r²SCAN+rVV10's, and it had no search of its own for other sites or paths.", "RPBE": "Converged in the same way at its own lattice constant (+3.2%), with a cutoff of 510 eV. Its points began at r²SCAN+rVV10's, and it had no search of its own for other sites or paths.", "search": "The learned potential PET-MAD-S v1.6.0, corrected to this case's 30 r²SCAN+rVV10 points, proposed the structures. From 9 unlike places it found 4 sites and traced 7 paths between sites. Exchange with the surface's atoms isn't covered. Every energy here is DFT's, but which sites a saddle joins, and the stability of each point in other directions, rest on that corrected potential.", "left_out": "The energies have no zero-point or thermal part, and no spin–orbit coupling. The cell is neutral, and the surface has no defects but those named."}, "known_errors": ["No measurement on a strained, capped, alloyed or partly covered metal was compared. Against 87 measured barriers on flat faces, mostly of metals, r²SCAN+rVV10's median error is 26% (0.08 eV), more often too high than too low, which misses our mark of 20%. Between cases that share an adatom or a substrate and differ by over 0.1 eV, it has the right order in 169 of 186 pairs, with a mean error of 47% of the mean difference. The measurements have errors too, and those of different laboratories sometimes differ severalfold. On the 67 that all three have, the median errors are 25% in r²SCAN+rVV10, 26% in PBEsol and 19% in RPBE.", "Against 26 measured adsorption energies of metal atoms, nearly all on metals, r²SCAN+rVV10's median error is 26% (0.53 eV; always guessing the measured median gives 15%), and it binds too strongly in 21. That misses our mark of 10%.", "A harder search from other starts, begun on another potential, was made for 24 random cases of this sort. It changed none of 31 barriers by over 0.03 eV, and 2 more had a value in only one of the searches. Rearranged structures are only met by chance, and it met one over 0.1 eV below the usual search's lowest in 1 of those cases. In one its lowest site was 1.6 eV (20%) higher.", "In 15 random cases on flat metals, two more layers with a finer k-mesh and more vacuum changed barriers by a mean of 0.01 eV (2% of their mean size) and at most 0.03 eV, and adsorption energies by a mean of 0.04 eV (1% or less of their mean size) and at most 0.14 eV. In 1 case the larger cell gave no barrier. In one more the two cells' lowest sites were unlike structures, 2.8 eV apart.", "In 11 random cases on flat metals, a wider cell changed barriers by a mean of 0.01 eV (3% of their mean size) and at most 0.07 eV, and adsorption energies by a mean of 0.04 eV (1% of their mean size) and at most 0.11 eV. In one more the two cells' lowest sites were unlike structures, 1.1 eV apart."], "meanings": "An adsorption energy is from the clean slab and the free atom, and is negative where the atom binds. A barrier for hopping is the highest saddle on the lowest route that was found from the adatom's lowest site to a copy of it, less that site's energy. A structure counts as rearranged, and not as a site, if an atom of the slab has left its place, or if the adatom lies over 2 Å below where it would touch the slab from above (by covalent radii). The capping N isn't counted in that height, so a site may lie between the caps or under them. At a site the N may have moved to the next hollow, but not off the slab.", "doubts": ["Some of these results are doubtful; see the notes after them."], "energies_eV": {"barrier for hopping, in the easiest direction": {"r²SCAN+rVV10": 1.64, "PBEsol": 1.644, "RPBE": 1.877}, "adsorption energy": {"r²SCAN+rVV10": -6.617, "PBEsol": -7.288, "RPBE": -6.579}, "adsorption energy in the rearranged structure": {"r²SCAN+rVV10": -6.816}}, "agreement_between_methods": ["The barrier for hopping spans 0.237 eV among these 3 methods, or 14% of their mean size.", "The adsorption energy spans 0.709 eV among these 3 methods, or 10% of their mean size.", "They agree on the sign of each energy that more than one of them gives."], "rates_per_second": {"about": "At 25, 100, 250 and 400 °C, for crossing one copy of that saddle from the site that its barrier counts from, by transition-state theory with no tunnelling or recrossing. The prefactors haven't been checked against measurements, and an error of 0.1 eV in a barrier changes a rate 49-fold at 25 °C and 5.6-fold at 400 °C.", "hopping, in the easiest direction": {"prefactor": "6.2e12, 7.8e12, 1.1e13, 1.4e13 (assumed to be kT/h, so these rates may be tenfold off or more)", "r²SCAN+rVV10": "1.2e-15, 5.5e-10, 1.7e-3, 7.4e0", "PBEsol": "1.0e-15, 4.9e-10, 1.6e-3, 6.9e0", "RPBE": "1.2e-19, 3.5e-13, 9.0e-6, 1.2e-1", "fastest_over_slowest": "1.0e4, 1.6e3, 1.9e2, 59"}}, "routes_in_r²SCAN+rVV10": {"barrier for hopping, in the easiest direction": "Routes of this height span the whole plane. On the corrected potential one of them has 6 moves, of 1.3, 1.2, 0.5, 0.5, 1.2 and 1.3 Å, and advances by (-5.1, 0.0) Å."}, "sites_and_saddles_in_r²SCAN+rVV10": {"lowest site": {"nearest_neighbours_A": "2 N at 1.77, 2 Cu at 2.56", "height_over_the_clean_slab's_outermost_atom_A": 1.58, "most_displaced_atom_of_the_slab": "N, by 1.54 Å, with its neighbours 1 W at 1.77 Å", "adatom's_Bader_charge_e": 1.4, "adatom's_Hirshfeld_moment_muB": 0.59, "cell's_moment_muB": 0.78, "change_in_the_work_function_eV": -0.44, "atoms_around_the_adatom_A": "W 0.00 0.00 0.00; N 1.39 0.94 -0.54; N -1.39 0.94 -0.54; Cu 1.37 -0.32 -2.14; Cu -1.38 -0.33 -2.14; Cu 1.34 2.26 -1.95; Cu -1.34 2.26 -1.95; Cu 1.22 -2.74 -1.99; Cu -1.23 -2.74 -1.99; Cu 0.00 0.99 -3.84; Cu 0.00 -1.53 -3.82"}, "saddle of the hop": {"energy_over_the_lowest_site_eV": 1.64, "nearest_neighbours_A": "1 N at 1.74, 1 Cu at 2.48, 1 Cu at 2.52", "height_over_the_clean_slab's_outermost_atom_A": 1.33, "most_displaced_atom_of_the_slab": "N, by 1.26 Å, with its neighbours 1 W at 1.74 Å", "adatom's_Bader_charge_e": 0.91, "adatom's_Hirshfeld_moment_muB": 1.8, "cell's_moment_muB": 2.18, "change_in_the_work_function_eV": -0.44, "adatom's_rough_share_of_the_motion_along_the_path": 0.31, "atoms_around_the_adatom_A": "W 0.00 0.00 0.00; N 1.63 -0.52 -0.32; Cu 0.74 -1.31 -1.97; Cu 0.80 1.44 -1.90; Cu -1.70 -1.17 -1.71; Cu -1.65 1.41 -1.72; N -3.00 0.14 -1.21; Cu -0.49 0.11 -3.62; Cu 3.17 -1.05 -1.63; Cu 3.31 1.43 -1.86; Cu 2.04 0.11 -3.62; Cu 0.72 -3.70 -1.84"}, "other site 1": {"energy_over_the_lowest_site_eV": 1.613, "nearest_neighbours_A": "1 N at 1.73, 1 Cu at 2.45, 1 Cu at 2.46", "height_over_the_clean_slab's_outermost_atom_A": 1.37, "most_displaced_atom_of_the_slab": "N, by 1.38 Å, with its neighbours 1 W at 1.73 Å", "adatom's_Bader_charge_e": 0.91, "adatom's_Hirshfeld_moment_muB": 1.75, "cell's_moment_muB": 2.03, "change_in_the_work_function_eV": -0.47, "atoms_around_the_adatom_A": "W 0.00 0.00 0.00; N -1.49 -0.82 -0.29; Cu -0.34 1.39 -1.99; Cu -0.37 -1.37 -2.01; Cu 2.01 -1.17 -1.65; Cu 2.08 1.36 -1.74; Cu -2.85 -1.21 -1.68; Cu -2.82 1.31 -1.88; N 3.43 0.07 -1.40; Cu 0.90 0.03 -3.67; Cu -1.63 0.02 -3.66; Cu -0.32 3.76 -1.82"}, "rearranged structure": {"energy_over_the_lowest_site_eV": -0.199, "nearest_neighbours_A": "1 N at 1.78, 1 N at 1.79, 1 Cu at 2.40, 1 Cu at 2.60", "height_over_the_clean_slab's_outermost_atom_A": 1.42, "most_displaced_atom_of_the_slab": "N, by 2.40 Å, with its neighbours 1 W at 1.79 Å", "adatom's_Bader_charge_e": 1.41, "adatom's_Hirshfeld_moment_muB": 0.57, "cell's_moment_muB": 0.6, "change_in_the_work_function_eV": -0.45, "atoms_around_the_adatom_A": "W 0.00 0.00 0.00; N -1.37 1.04 -0.47; N 1.55 0.74 -0.53; Cu -0.05 -1.00 -2.19; Cu 0.00 1.78 -1.90; Cu 2.41 -0.70 -1.79; Cu -2.50 -0.72 -1.87; Cu 2.52 1.82 -1.79; Cu -2.56 1.79 -1.78; Cu 0.06 -3.31 -1.87; Cu 1.24 0.49 -3.73; Cu -1.28 0.49 -3.73"}}, "clean_surface": {"work_function_eV": {"r²SCAN+rVV10": 5.04, "PBEsol": 5.04, "RPBE": 4.76}, "top_layer's_d_band_centre_from_the_Fermi_level_eV": {"r²SCAN+rVV10": {"Cu": -2.86}}}, "free_atom": {"moment_muB": {"r²SCAN+rVV10": 6.0, "PBEsol": 6.0, "RPBE": 6.0}, "note": "Each is that method's lowest state, while the real atom has 4 unpaired electrons (by ASE's table)."}, "notes_on_the_results": {"doubts": ["The search met a structure in which the atom has gone beneath the surface, or displaced or reacted with its atoms, and which is 0.20 eV lower in r²SCAN+rVV10. So any barriers are those of a metastable adatom, and the barrier to that structure, which wasn't calculated, may be lower."]}, "run_times": ["r²SCAN+rVV10 relaxation of a bulk metal in the DFT code (1 atoms): 8 s on 8 vCPUs (AMD EPYC).", "r²SCAN+rVV10 relaxation of a clean slab (84 atoms): 502 s on 16 vCPUs (AMD EPYC).", "search for sites and paths on the learned potential PET-MAD-S v1.6.0 (85 atoms): 598 s on 8 vCPUs (AMD EPYC).", "r²SCAN+rVV10 single points that steer the search in the DFT code, 8 runs (85 atoms): 207 to 790 s each on 16 vCPUs (AMD EPYC 9755, Intel Xeon, Intel Xeon Platinum 8488C).", "search for sites and paths on the learned potential PET-MAD-S v1.6.0, corrected to the DFT points so far, 4 runs (85 atoms): 330 to 506 s each on 8 vCPUs (AMD EPYC, Intel Xeon).", "r²SCAN+rVV10 points that settle a minimum, and its search for lower states, in the DFT code, 3 runs (85 atoms): 931 to 1,442 s each on 16 vCPUs (AMD EPYC, Intel Xeon).", "r²SCAN+rVV10 points that settle a saddle, and its search for lower states, in the DFT code, 2 runs (85 atoms): 836 to 1,345 s each on 16 vCPUs (AMD EPYC).", "r²SCAN+rVV10 single point of a clean slab, with the search for lower states, in the DFT code (84 atoms): 523 s on 16 vCPUs (AMD EPYC).", "r²SCAN+rVV10 states of a free atom in the DFT code (1 atoms): 32 s on 8 vCPUs (AMD EPYC).", "PBEsol relaxation of a bulk metal in the DFT code (1 atoms): 7 s on 8 vCPUs (AMD EPYC).", "PBEsol relaxation of a clean slab, 2 runs (84 atoms): 21 to 296 s each on 16 vCPUs (AMD EPYC).", "PBEsol single point of a clean slab, with the search for lower states, in the DFT code (84 atoms): 490 s on 16 vCPUs (AMD EPYC).", "PBEsol states of a free atom in the DFT code (1 atoms): 14 s on 8 vCPUs (AMD EPYC).", "PBEsol points that settle a minimum, and its search for lower states, in the DFT code (85 atoms): 851 s on 16 vCPUs (Intel Xeon).", "PBEsol points that settle a saddle, and its search for lower states, in the DFT code, 2 runs (85 atoms): 1,149 to 2,991 s each on 16 vCPUs (Intel Xeon).", "RPBE relaxation of a bulk metal in the DFT code (1 atoms): 6 s on 8 vCPUs (AMD EPYC).", "RPBE relaxation of a clean slab, 2 runs (84 atoms): 31 to 371 s each on 16 vCPUs (AMD EPYC).", "RPBE single point of a clean slab, with the search for lower states, in the DFT code (84 atoms): 537 s on 16 vCPUs (AMD EPYC).", "RPBE states of a free atom in the DFT code (1 atoms): 16 s on 8 vCPUs (AMD EPYC).", "RPBE points that settle a minimum, and its search for lower states, in the DFT code (85 atoms): 1,053 s on 16 vCPUs (AMD EPYC).", "RPBE points that settle a saddle, and its search for lower states, in the DFT code, 2 runs (85 atoms): 1,533 to 3,038 s each on 16 vCPUs (Intel Xeon)."]}